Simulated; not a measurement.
{"formula": "Li2Sn5", "space_group": "P4/mbm", "property": "Mössbauer parameters", "of": {"nucleus": "119Sn"}, "method": {"name": "r²SCAN", "program": "dft", "known_error": "In our tests its isomer shifts missed 27 measured ones by 0.12 mm/s on average, and its splittings were typically a quarter off, and too large for tin(II)."}, "notes": ["The parameters are for atoms at rest. Velocities are for the γ ray of 23.87 keV. The splitting has the sign of eQVzz, for the excited level's tabulated quadrupole moment Q of −132 mb (Stone, IAEA, INDC(NDS)-0833, 2021). A site's number counts its element's sites in the structure's order.", "The isomer shift is against CaSnO₃ or SnO₂, from the density at the nucleus by a straight line that is fitted to the measured shifts of 27 sites. How well it ranks similar crystals hasn't been tested.", "Spin–orbit coupling is left out, which can move the gradients at and beside Sn. In our tests it moved some heavy elements' by next to nothing, and Bi's in Bi₂Se₃ by over half.", "The remaining notes are on the crystal's structure and ground state.", "r²SCAN puts grey tin, the reference for Sn, about 0.1 eV per atom too far below white tin, the metal (against the real difference in Mehl et al., arXiv:2010.07168). So a metal's formation energy can be about 0.1 eV too high for each Sn atom, as our fit to measured intermetallics also finds, with a wide scatter. That changes its energy above the hull only where elemental Sn is a competing phase."], "structure": {"cell": {"a": 10.269, "c": 3.115}, "sites": [["Li", "4g", 0.1749, 0.6749, 0], ["Sn", "2c", 0, 0.5, 0.5], ["Sn", "8j", 0.0687, 0.205, 0.5]], "relaxed_in": "r²SCAN", "starting_structure": "a measured one from the Crystallography Open Database"}, "values": {"sites": {"Sn1": {"isomer_shift_mm_per_s": 2.3, "quadrupole_splitting_mm_per_s": 0.92, "Vzz_1e21_V_per_m2": -10.6, "asymmetry": 0.56, "Vzz_axis": "at right angles to c"}, "Sn2": {"isomer_shift_mm_per_s": 2.43, "quadrupole_splitting_mm_per_s": -0.54, "Vzz_1e21_V_per_m2": 6.32, "asymmetry": 0.42, "Vzz_axis": "at right angles to c"}}, "mean_isomer_shift_mm_per_s": 2.4}, "ground_state": {"method": "r²SCAN", "program": "dft", "energy_above_hull_meV_per_atom": 37, "magnetic_order": "none"}, "notes_on_the_results": {"notes": ["At Sn1, a coarser mesh of k-points changes the quadrupole splitting by 0.06 mm/s.", "By Löwdin's projections, Sn1's valence shell holds 1.51 s and 2.80 p electrons, of which the p orbital along the axis of Vzz holds 1.09 electrons, and the two across it 0.85 each on average; Sn2's valence shell holds 1.56 s and 2.66 p electrons, of which the p orbital along the axis of Vzz holds 0.80 electrons, and the two across it 0.93 each on average. These counts move charge from anions to cations, so they compare only between sites with like neighbours, and to about 0.03 electron. In our tests such counts followed large changes of a gradient, but not always those of about 10%. In a few test crystals an s electron was worth about +3.6 mm/s of shift, and a p electron −0.4."]}, "run_times": {"this_property": ["r²SCAN single point with electric field gradients (14 atoms, 600 k-points): 12 s on 16 vCPUs (AMD EPYC).", "r²SCAN single point with electric field gradients (14 atoms, 256 k-points): 27 s on 4 vCPUs (AMD EPYC).", "r²SCAN single point (14 atoms, 256 k-points): 41 s on 4 vCPUs (AMD EPYC).", "Together these used 7.7 vCPU-minutes."]}}